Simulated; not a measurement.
{"formula": "SrLa3Au4", "space_group": "P4/mmm", "property": "electric field gradients and quadrupole couplings", "method": {"name": "r²SCAN", "program": "dft", "known_error": "These runs use's own PAW data, which differ from the ground state's."}, "notes": ["The gradients are for atoms at rest. Vzz is the tensor's principal value of largest size. A coupling is the size of eQVzz/h, for the isotope's tabulated quadrupole moment Q (Stone, IAEA, INDC(NDS)-0833, 2021). A site's number counts its element's sites in the structure's order.", "Spin–orbit coupling is left out, which can move the gradients at and beside Au. In our tests it moved some heavy elements' by next to nothing, and Bi's in Bi₂Se₃ by over half."], "caution": "Some of these results are doubtful; see the notes after them.", "values": {"sites": {"Sr": {"Vzz_1e21_V_per_m2": null}, "La1": {"Vzz_1e21_V_per_m2": 0.88, "asymmetry": 0.0, "isotope": "139La", "quadrupole_coupling_size_MHz": 4.36, "highest_NQR_line_MHz": 0.934}, "La2": {"Vzz_1e21_V_per_m2": -0.61, "asymmetry": 0.0, "isotope": "139La", "quadrupole_coupling_size_MHz": 3.01, "highest_NQR_line_MHz": 0.646}, "La3": {"Vzz_1e21_V_per_m2": null}, "Au": {"Vzz_1e21_V_per_m2": 3.41, "asymmetry": 0.59, "Vzz_axis": "at right angles to c", "isotope": "197Au", "quadrupole_coupling_size_MHz": 45.1, "highest_NQR_line_MHz": 23.8}}}, "structure": {"cell": {"a": 5.35, "c": 7.538}, "sites": [["Sr", "1a", 0, 0, 0], ["La", "1b", 0, 0, 0.5], ["La", "1c", 0.5, 0.5, 0], ["La", "1d", 0.5, 0.5, 0.5], ["Au", "4i", 0, 0.5, 0.2604]], "relaxed_in": "r²SCAN", "starting_structure": "a calculated one from the Alexandria database"}, "ground_state": {"method": "r²SCAN", "program": "dft", "energy_above_hull_meV_per_atom": 55, "magnetic_order": "none"}, "notes_on_the_results": {"notes": ["In 10²¹ V/m², Vzz comes out as −0.11 (asymmetry 0.00) at Sr and +0.04 (asymmetry 0.00) at La3. That isn't given as a value, since it changes much with the k-points.", "By Löwdin's projections in the DFT code, Au's d orbitals hold 9.62 electrons, and dxy + dx²−y² − (dxz + dyz)/2 − dz² is −0.01, with z along the axis of Vzz. These counts move charge from anions to cations, so they compare only between sites with like neighbours, and to about 0.03 electron. A positive imbalance makes Vzz more positive, but uneven p orbitals, which aren't counted, often outweigh it.", "The gradient at Au is less sure than the known error says. Those of linear gold(I) were 11 to 38% too small, and those of square-planar gold(III) up to 1.9 mm/s off, most of all where the measured one is near zero.", "At La1 and La2, a coarser mesh of k-points may change the gradient by up to a quarter, or by 0.04 × 10²¹ V/m² where it is small."]}, "run_times": {"this_property": ["r²SCAN single point with electric field gradients (8 atoms, 1,792 k-points): 85 s on 4 vCPUs (Intel Xeon).", "r²SCAN single point with electric field gradients on a coarser k-mesh as a check (8 atoms, 864 k-points): 2.2 min on 4 vCPUs (Intel Xeon).", "r²SCAN single point (8 atoms, 392 k-points): 18 s on 4 vCPUs (AMD EPYC).", "Together these used 16 vCPU-minutes."]}}